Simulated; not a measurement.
{"formula": "Cs3Na2SnP3", "space_group": "Cmce", "property": "phonon spectrum", "method": {"name": "harmonic phonons by finite displacements in r²SCAN+rVV10", "program": "The DFT code for the forces and phonopy 4.13 for the interpolation, with our own scripts for the force constants and sums", "known_error": "In our tests of r²SCAN on insulators without moments, the highest optical frequency at Γ, without any longitudinal shift, was typically 1.3% from the measured one (91 crystals) and the entropy at 298 K 1.2% (62), with nine in ten within about 6 and 4%, but one soft polar mode was 30% too low."}, "notes": ["The force constants are from frozen waves at 6 distinct wavevectors, on a superlattice that is at least 13 Å across.", "The LO–TO splitting is from Born charges and ε∞ found by perturbation theory with r²SCAN.", "The optical frequencies at Γ are without the shift of the longitudinal modes.", "The sums over the modes are given whether or not the crystal survives to each temperature, and leave out anharmonicity and thermal expansion.", "An instability between the calculated wavevectors could be missed, as could a weak one to a uniform strain.", "The Debye temperature is that of a Debye spectrum with the same mean frequency, and can lie far from the usual one, which rests on the sound waves.", "The dispersion's lines are in the reciprocal axes of the conventional cell, and run from Γ up to the wave that doubles the primitive cell. A point with * is interpolated, which is least sure for the lowest branches, and can make a real mode imaginary. At ζ = 0 the longitudinal modes have their shift for that direction. Only the lowest and the highest modes are listed, and … stands for the rest.", "Wavevectors q are in the reciprocal axes of the conventional cell.", "The values leave out spin–orbit coupling.", "The remaining notes are on the crystal's structure and ground state.", "The gap in r²SCAN+rVV10 is typically 20 to 30% too narrow, by our tests."], "values": {"has_imaginary_modes": false, "highest_frequency_cm-1": 313, "optical_frequencies_at_gamma_cm-1": [25, 26, 37, 37, 39, 40, 40, 42, 42, 44, 45, 46, 48, 51, 51, 52, 54, 55, 56, 57, 57, 58, 59, 59, 61, 62, 62, 62, 65, 65, 66, 68, 71, 75, 76, 76, 79, 90, 91, 91, 92, 98, 101, 107, 108, 121, 122, 124, 125, 133, 133, 133, 134, 141, 142, 142, 143, 152, 152, 154, 154, 156, 158, 164, 167, 167, 168, 171, 174, 188, 190, 191, 191, 192, 194, 198, 198, 201, 201, 209, 211, 213, 213, 218, 218, 224, 225, 231, 232, 246, 246, 257, 258, 262, 264, 274, 274, 277, 279, 279, 281, 283, 289, 293, 304], "highest_longitudinal_frequency_at_gamma_cm-1": 313, "frequencies_at_zone_boundary_cm-1": {"q = (0, 0, 1/2)": [15, 15, 16, 16, 31, 31, 39, 39, 41, 41, 41, 41, 44, 44, 47, 47, 49, 49, 50, 50, 54, 54, 57, 57, 58, 58, 62, 62, 62, 62, 65, 65, 66, 66, 69, 69, 76, 76, 78, 78, 91, 91, 98, 98, 99, 99, 108, 108, 122, 122, 125, 125, 133, 133, 133, 133, 142, 142, 143, 143, 152, 152, 155, 155, 156, 156, 166, 166, 167, 167, 172, 172, 189, 189, 191, 191, 193, 193, 198, 198, 201, 201, 211, 211, 213, 213, 218, 218, 225, 225, 232, 232, 246, 246, 261, 261, 261, 261, 274, 274, 278, 278, 281, 281, 291, 291, 303, 303], "q = (1, 0, 0)": [28, 28, 30, 34, 34, 34, 37, 39, 40, 41, 41, 42, 44, 45, 45, 46, 47, 48, 50, 54, 55, 56, 57, 58, 58, 59, 59, 61, 62, 62, 63, 65, 66, 68, 68, 68, 76, 77, 82, 83, 84, 85, 87, 92, 96, 99, 111, 112, 116, 117, 124, 125, 126, 128, 134, 135, 140, 142, 144, 145, 148, 150, 155, 157, 159, 159, 163, 163, 164, 165, 171, 171, 183, 184, 186, 187, 198, 200, 204, 206, 211, 211, 211, 211, 215, 217, 221, 221, 227, 227, 228, 238, 245, 245, 257, 264, 266, 274, 274, 275, 278, 279, 281, 282, 292, 296, 297, 299], "q = (1, 0, 1/2)": [30, 30, 32, 32, 33, 33, 38, 38, 39, 39, 41, 41, 44, 44, 49, 49, 50, 50, 52, 52, 53, 53, 56, 56, 58, 58, 60, 60, 63, 63, 66, 66, 66, 66, 67, 67, 77, 77, 82, 82, 86, 86, 90, 90, 98, 98, 112, 112, 117, 117, 124, 124, 127, 127, 134, 134, 141, 141, 145, 145, 149, 149, 157, 157, 158, 158, 164, 164, 164, 164, 171, 171, 183, 183, 187, 187, 199, 199, 206, 206, 211, 211, 211, 211, 216, 216, 221, 221, 227, 227, 232, 232, 245, 245, 262, 262, 270, 270, 274, 274, 279, 279, 279, 279, 294, 294, 298, 298], "q = (1/2, 1/2, 0)": [37, 37, 38, 38, 41, 41, 42, 42, 45, 45, 46, 46, 47, 47, 48, 48, 49, 49, 51, 51, 52, 52, 55, 55, 58, 58, 61, 61, 63, 63, 65, 65, 66, 66, 67, 67, 77, 77, 89, 89, 97, 97, 99, 99, 101, 101, 112, 112, 114, 114, 120, 120, 127, 127, 130, 130, 134, 134, 147, 147, 150, 150, 158, 158, 161, 161, 167, 167, 171, 171, 173, 173, 183, 183, 186, 186, 195, 195, 198, 198, 210, 210, 215, 215, 216, 216, 219, 219, 225, 225, 228, 228, 244, 244, 250, 250, 264, 264, 276, 276, 281, 281, 282, 282, 287, 287, 294, 294], "q = (1/2, 1/2, 1/2)": [37, 37, 38, 38, 41, 41, 43, 43, 44, 44, 46, 46, 47, 47, 49, 49, 49, 49, 50, 50, 52, 52, 57, 57, 58, 58, 60, 60, 64, 64, 64, 64, 67, 67, 68, 68, 77, 77, 89, 89, 98, 98, 98, 98, 101, 101, 112, 112, 114, 114, 120, 120, 127, 127, 130, 130, 134, 134, 147, 147, 150, 150, 158, 158, 161, 161, 167, 167, 172, 172, 172, 172, 183, 183, 186, 186, 195, 195, 198, 198, 210, 210, 215, 215, 216, 216, 219, 219, 225, 225, 228, 228, 244, 244, 249, 249, 264, 264, 276, 276, 280, 280, 283, 283, 288, 288, 293, 293]}, "dispersion_cm-1": {"(ζ, 0, 0)": {"ζ = 0": [0, 0, 0, 25, 26, 37, 37, 39, 40, 40, 42, 42, 44, 45, 46, 49, 51, 51, "…", 283, 289, 293, 300, 304], "ζ = 1/2*": [13, 17, 28, 33, 35, 35, 37, 38, 40, 40, 41, 41, 42, 44, 44, "…", 282, 291, 294, 299, 301], "ζ = 1": [28, 28, 30, 34, 34, 34, 37, 39, 40, 41, 41, 42, 44, 45, 45, 46, "…", 282, 292, 296, 297, 299]}, "(0, ζ, 0)": {"ζ = 0": [0, 0, 0, 25, 26, 37, 37, 39, 40, 40, 42, 42, 44, 45, 46, 48, 51, 51, "…", 281, 283, 289, 293, 313], "ζ = 1/2*": [36, 37, 39, 40, 40, 41, 42, 42, 43, 44, 46, 46, 47, 47, 49, 49, "…", 283, 287, 290, 291, 296], "ζ = 1": [28, 28, 30, 34, 34, 34, 37, 39, 40, 41, 41, 42, 44, 45, 45, 46, "…", 282, 292, 296, 297, 299]}, "(0, 0, ζ)": {"ζ = 0": [0, 0, 0, 25, 26, 37, 37, 39, 40, 40, 42, 42, 44, 45, 46, 48, 51, 51, "…", 281, 289, 293, 303, 304], "ζ = 1/4*": [8, 8, 16, 21, 23, 37, 39, 39, 40, 41, 41, 43, 44, 44, 46, "…", 281, 290, 292, 303, 304], "ζ = 1/2": [15, 15, 16, 16, 31, 31, 39, 39, 41, 41, 41, 41, 44, 44, 47, 47, 49, 49, 50, 50, 54, 54, 57, 57, 58, 58, 63, 63, 63, 63, 65, 65, "…", 274, 274, 278, 278, 281, 281, 291, 291, 303, 303]}}, "density_of_states": {"bin_width_cm-1": 20, "percent_of_modes": [0, 6, 18, 11, 6, 5, 7, 7, 7, 6, 7, 5, 3, 6, 5, 0]}, "mean_frequency_cm-1": 139, "mean_frequency_by_element_cm-1": {"Cs": 56, "Na": 169, "Sn": 130, "P": 204}, "debye_temperature_of_the_mean_frequency_K": 266, "widest_gap_cm-1": 7, "branch_groups": [{"branches": 72, "range_cm-1": [0, 175], "kinetic_energy_percent": {"Cs": 50, "Na": 20, "P": 17, "Sn": 13}}, {"branches": 36, "range_cm-1": [182, 313], "kinetic_energy_percent": {"P": 67, "Na": 26}}], "zero_point_energy_meV_per_atom": 25.8, "vibrational_free_energy_meV_per_atom": {"50 K": 24, "100 K": 18, "200 K": -8, "298 K": -45, "600 K": -202, "1000 K": -470}, "vibrational_entropy_J_per_K_mol_atoms": {"50 K": 7.5, "100 K": 17.3, "200 K": 31.5, "298 K": 40.7, "600 K": 57.7, "1000 K": 70.4}, "isochoric_heat_capacity_J_per_K_mol_atoms": {"50 K": 10.6, "100 K": 17.7, "200 K": 22.5, "298 K": 23.8, "600 K": 24.6, "1000 K": 24.8}, "isochoric_specific_heat_at_298_K_J_per_g_K": 0.326, "mean_on_site_force_constant_N_per_m": {"Cs": 28, "Na": 41, "Sn": 157, "P": 84}, "rms_displacement_along_one_axis_at_298_K_Å": {"Cs": 0.155, "Na": 0.138, "Sn": 0.103, "P": 0.118}, "rms_displacement_along_one_axis_at_0_K_Å": {"Cs": 0.05, "Na": 0.07, "Sn": 0.039, "P": 0.057}, "rms_displacement_by_axis_at_298_K_Å": {"Cs": {"a": 0.165, "b": 0.156, "c": 0.143}, "Na": {"a": 0.13, "b": 0.133, "c": 0.151}, "Sn": {"a": 0.101, "b": 0.101, "c": 0.107}, "P": {"a": 0.113, "b": 0.115, "c": 0.126}}}, "structure": {"cell": {"a": 20.296, "b": 6.809, "c": 16.146}, "sites": [["Cs", "8f", 0, 0.2245, 0.1823], ["Cs", "16g", 0.1674, 0.2228, 0.8239], ["Na", "8d", 0.0805, 0, 0], ["Na", "8d", 0.2451, 0, 0], ["Sn", "8d", 0.4121, 0, 0], ["P", "8f", 0, 0.2015, 0.4164], ["P", "16g", 0.1577, 0.2192, 0.5924]], "relaxed_in": "r²SCAN+rVV10", "starting_structure": "a calculated one from the Materials Project"}, "ground_state": {"method": "r²SCAN+rVV10", "program": "dft", "energy_above_hull_meV_per_atom": 0, "magnetic_order": "none"}, "notes_on_the_results": {"notes": ["The zone's boundary is listed only where a wave doubles the cell. The softest mode there has 58% of its kinetic energy on Cs, 20% on Sn and 15% on P, and moves the atoms mostly along a."]}, "run_times": {"this_property": ["r²SCAN+rVV10 single point, 135 runs: from 23 s (36 atoms, 40 k-points) to 5.3 min (72 atoms, 20 k-points) on 16 vCPUs, summing to 3.4 h.", "r²SCAN DFPT permittivity and Born charges with their ground state (36 atoms, 16 k-points, further k-points of its own for the field's response): 2.4 min on 16 vCPUs (Intel Xeon).", "phonopy, phonon spectrum and thermal properties from given force constants (36 atoms): 7 s on 4 vCPUs (AMD EPYC).", "phonopy, phonon density of states from given force constants (36 atoms): 2 s on 4 vCPUs (AMD EPYC).", "phonopy, phonon dispersion from given force constants (36 atoms): 2 s on 4 vCPUs (AMD EPYC).", "Together these used 55 vCPU-hours."]}}